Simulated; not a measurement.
{"series": "A molecule breaks one of a surface atom's bonds (the etchant: HF; the proton's relay: H₂O; the surface: Si(111), with one H on each top Si atom; the site: 1; the bond: to *Si (a back bond); the atom's bonds to the solid: 1; the added atom: Si)", "what_changes": "the atom's end groups", "about": "These values are gathered from the members' own records, and the series may have further members that aren't given here. A pair of members is compared in the methods that have both. The methods disagree on it if two put it in opposite orders, each by more than any stated margin, and it's otherwise too close to tell if one is within that margin. Signs are counted likewise. A percentage is null where the mean size is within the margin. Agreement between methods doesn't show that they're right.", "quantities": [{"quantity": "the barrier from the lowest earlier minimum on the surface to the saddle, in eV"}, {"quantity": "the largest rise on the whole way from the reactants to the products, any desorption included, in eV"}, {"quantity": "the saddle's energy from the gas, in eV"}, {"quantity": "the adsorption energy, in eV", "methods_and_checks": ["Plane-wave PAW DFT on slabs in VASP 6.6.1, with no zero-point terms. A learned potential proposed the structures, r²SCAN+rVV10 converged them, and any other method is a single point on those. Where 17 saddles from the same search were set against experiments, mostly for small molecules on silicon and metals, r²SCAN+rVV10's energy from the gas was off by 0.38 eV on average (70% of their mean size), and too low in 16. Against seven measured activation energies of eliminations from silanes, halodisilanes and germanes in the gas, r²SCAN+rVV10 with zero-point terms was off by 0.18 eV on average (8%), and missed our mark on the changes between like reactions (0.28 eV off, or about 100% of their mean size). On those molecules ωB97M-V (7%) and CCSD(T) (5%) met our marks. The highest step of one atom's removal didn't predict the measured activation energies of eight whole etches of Si and SiO₂, and missed our mark. Three of those, all by halogens or their atoms, had a stage for which no path to a stable product was found, and the other five were off by 0.8 eV on average (about 80%). These checks, and any counts of repeated searches, are from calculations in our DFT code, another code. The quickest 26 of 28 steps that were searched afresh in both codes had the same sort of outcome, though in one a search found only a part of the path. Their r²SCAN+rVV10 barriers and other energies differed by a mean 0.018 eV (under 2%), and by at most 0.05 eV but for two reaction energies (0.13 and 0.28 eV), whose searches probably found different products. The other 2 weren't compared. RPBE has no dispersion term, so can put a state that dispersion binds, as it does a large adsorbed molecule, far too high. The methods' agreement is therefore also counted without it. A value “on a cluster” is a hybrid's on the slab, corrected to the named method on a cluster that is cut from it, and so isn't independent of that hybrid's."], "members": [{"note": "Its own record lists a doubt.", "r²SCAN+rVV10": -1.18, "CCSD(T) on a cluster": -0.97, "HSE06-D3(BJ)": -1.09, "rev-vdW-DF2": -1.11, "RPBE": -0.62, "ωB97M-V on a cluster": -1.03}, {"note": "Its own record lists a doubt.", "r²SCAN+rVV10": -0.82, "CCSD(T) on a cluster": -0.67, "HSE06-D3(BJ)": -0.74, "rev-vdW-DF2": -0.76, "RPBE": -0.26, "ωB97M-V on a cluster": -0.7}, {"note": "Its own record lists a doubt.", "r²SCAN+rVV10": -0.83, "CCSD(T) on a cluster": -0.67, "HSE06-D3(BJ)": -0.76, "rev-vdW-DF2": -0.77, "RPBE": -0.28, "ωB97M-V on a cluster": -0.72}, {"r²SCAN+rVV10": -0.73, "CCSD(T) on a cluster": -0.6, "HSE06-D3(BJ)": -0.7, "rev-vdW-DF2": -0.69, "RPBE": -0.32, "ωB97M-V on a cluster": -0.65}, {"r²SCAN+rVV10": -0.84, "CCSD(T) on a cluster": -0.69, "HSE06-D3(BJ)": -0.77, "rev-vdW-DF2": -0.77, "RPBE": -0.28, "ωB97M-V on a cluster": -0.73}, {"r²SCAN+rVV10": -0.7, "CCSD(T) on a cluster": -0.59, "HSE06-D3(BJ)": -0.66, "rev-vdW-DF2": -0.66, "RPBE": -0.25, "ωB97M-V on a cluster": -0.63}, {"note": "Its own record lists a doubt.", "r²SCAN+rVV10": -0.84, "HSE06-D3(BJ)": -0.78, "rev-vdW-DF2": -0.78, "RPBE": -0.28, "ωB97M-V on a cluster": -0.72}]}, {"quantity": "the reaction energy, in eV", "methods_and_checks": ["Plane-wave PAW DFT on slabs in VASP 6.6.1, with no zero-point terms. A learned potential proposed the structures, r²SCAN+rVV10 converged them, and any other method is a single point on those. Where 17 saddles from the same search were set against experiments, mostly for small molecules on silicon and metals, r²SCAN+rVV10's energy from the gas was off by 0.38 eV on average (70% of their mean size), and too low in 16. Against seven measured activation energies of eliminations from silanes, halodisilanes and germanes in the gas, r²SCAN+rVV10 with zero-point terms was off by 0.18 eV on average (8%), and missed our mark on the changes between like reactions (0.28 eV off, or about 100% of their mean size). On those molecules ωB97M-V (7%) and CCSD(T) (5%) met our marks. The highest step of one atom's removal didn't predict the measured activation energies of eight whole etches of Si and SiO₂, and missed our mark. Three of those, all by halogens or their atoms, had a stage for which no path to a stable product was found, and the other five were off by 0.8 eV on average (about 80%). These checks, and any counts of repeated searches, are from calculations in our DFT code, another code. The quickest 26 of 28 steps that were searched afresh in both codes had the same sort of outcome, though in one a search found only a part of the path. Their r²SCAN+rVV10 barriers and other energies differed by a mean 0.018 eV (under 2%), and by at most 0.05 eV but for two reaction energies (0.13 and 0.28 eV), whose searches probably found different products. The other 2 weren't compared. RPBE has no dispersion term, so can put a state that dispersion binds, as it does a large adsorbed molecule, far too high. The methods' agreement is therefore also counted without it. A value “on a cluster” is a hybrid's on the slab, corrected to the named method on a cluster that is cut from it, and so isn't independent of that hybrid's."], "members": [{"note": "Its own record lists a doubt.", "r²SCAN+rVV10": -1.31, "CCSD(T) on a cluster": -1.28, "HSE06-D3(BJ)": -1.04, "rev-vdW-DF2": -1.11, "RPBE": -1.51, "ωB97M-V on a cluster": -1.28}, {"note": "Its own record lists a doubt.", "r²SCAN+rVV10": -1.23, "CCSD(T) on a cluster": -1.24, "HSE06-D3(BJ)": -0.97, "rev-vdW-DF2": -1.03, "RPBE": -1.27, "ωB97M-V on a cluster": -1.17}, {"note": "Its own record lists a doubt.", "r²SCAN+rVV10": -1.13, "CCSD(T) on a cluster": -1.02, "HSE06-D3(BJ)": -0.75, "rev-vdW-DF2": -0.94, "RPBE": -1.41, "ωB97M-V on a cluster": -1.04}, {"r²SCAN+rVV10": -1.1, "CCSD(T) on a cluster": -1.02, "HSE06-D3(BJ)": -0.77, "rev-vdW-DF2": -0.94, "RPBE": -1.26, "ωB97M-V on a cluster": -1.04}, {"r²SCAN+rVV10": -1.3, "CCSD(T) on a cluster": -1.29, "HSE06-D3(BJ)": -1.03, "rev-vdW-DF2": -1.15, "RPBE": -1.36, "ωB97M-V on a cluster": -1.28}, {"r²SCAN+rVV10": -0.96, "CCSD(T) on a cluster": -0.93, "HSE06-D3(BJ)": -0.69, "rev-vdW-DF2": -0.83, "RPBE": -1.04, "ωB97M-V on a cluster": -0.96}, {"note": "Its own record lists a doubt.", "r²SCAN+rVV10": -0.92, "HSE06-D3(BJ)": -0.29, "rev-vdW-DF2": -0.65, "RPBE": -1.58, "ωB97M-V on a cluster": -0.64}]}]}